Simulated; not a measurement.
{"formula": "CaCu4Ga6", "space_group": "P-6m2", "property": "plasma frequency and Fermi velocity", "method": {"name": "r²SCAN", "program": "The DFT code and BoltzTraP2 26.3.1", "known_error": "In our tests on 28 metals, its plasma frequencies missed the measured ones by 13% in the median and were mostly too high, most of all in the magnets Fe and FeSn, at 1.7 and 2.6 times the measured."}, "notes": ["BoltzTraP2 interpolated the bands from 680 irreducible k-points. The sums over the Fermi surface are at 300 K, without spin–orbit coupling. The plasma frequency is Drude's, unscreened. All electrons are taken to have one mean free path λ, which isn't calculated. Correlations that make electrons heavier are left out."], "structure": {"cell": {"a": 7.067, "c": 4.003}, "sites": [["Ca", "1a", 0, 0, 0], ["Cu", "1c", "1/3", "2/3", 0], ["Cu", "3k", 0.7896, 0.2104, 0.5], ["Ga", "3j", 0.5352, 0.4648, 0], ["Ga", "3k", 0.1989, 0.8011, 0.5]], "relaxed_in": "r²SCAN", "starting_structure": "a calculated one from the Alexandria database"}, "values": {"plasma_frequency_eV": 5.35, "rms_fermi_velocity_1e5_m_per_s": 7.48, "resistivity_times_mean_free_path_1e-16_ohm_m2": 14.6, "lowest_plasma_frequency_eV": 4.92, "highest_plasma_frequency_eV": 6.12, "resistivity_times_mean_free_path_along_best_axis_1e-16_ohm_m2": 12.2, "resistivity_times_mean_free_path_along_worst_axis_1e-16_ohm_m2": 16.2}, "ground_state": {"method": "r²SCAN", "program": "dft", "energy_above_hull_meV_per_atom": 48, "magnetic_order": "none"}, "notes_on_the_results": {"notes": ["The plasma frequency is 4.92 eV in the ab plane and 6.12 along c, with a root mean square of 5.35. On their own k-mesh, these sums have 0.31 states per eV and atom at the Fermi level.", "The resistivity times λ is 16.2 × 10⁻¹⁶ Ω m² in the ab plane and 12.2 along c, with a harmonic mean of 14.6."]}, "run_times": {"this_property": ["r²SCAN single point with band energies (11 atoms, 360 k-points, bands at 56 k-points): 35 s on 4 vCPUs (AMD EPYC).", "r²SCAN single point with band energies, 6 runs (11 atoms, 360 k-points): from 16 s (bands at 126 k-points) to 32 s (bands at 320 k-points) on 16 vCPUs (AMD EPYC), summing to 2.6 min.", "BoltzTraP2, band interpolation and Boltzmann transport, 4 runs (11 atoms, 6 bands): from 15 s (56 irreducible k-points) to 22 s (680 irreducible k-points) on 4 vCPUs (AMD EPYC), summing to 71 s.", "Together these used 48 vCPU-minutes."]}}